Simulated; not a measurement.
{"material": "amorphous SiO₂/largely crystalline HfO₂ with an oxide layer of 75% Lu and 25% Sc", "family": "dipole layers between amorphous silica and largely crystalline hafnia", "design": {"dopant": "Sc", "codopant": "Lu", "share": 75}, "added_cations_1e14_per_cm2": {"Lu": 5.44, "Sc": 1.81}, "method": "Learned potentials made this structure. NEP89 quenched the two films, and PET-MAD relaxed them, and then, with every mass set to 25 u, melted the middle of the stack at 5000 K, held it at 3200 K for 4.5 ps, cooled it to 1400 K in 9 ps and then to 100 K, and relaxed it. r²SCAN at 500 eV (PAW, Γ point, dipole correction) then relaxed it for up to 12 steps, towards 0.12 eV/Å. Atoms tagged 0 stayed where the potentials put them, and those tagged 2 moved as one body. The undoped stacks' and crystalline oxides' values were calculated beforehand in the DFT code, with the same PAW files. A threshold shift is the vacuum step of a blank, which is the same stack with a layer of HfO₂, less this stack's.", "check_against_measurements": "This method missed its check: for six elements, differences between mean shifts were 0.32 V off, where 0.25 was allowed and predicting no change gives 0.44. That supports a large change's direction, and not its size. The other quantities are unchecked. No measured shift was compared for Lu. Measured with Sc alone, in other stacks: −0.05 V for a whole film of its oxide, with fixed charge taken out (Adachi et al., ECS Transactions 11(4), 157, 2007).", "limits": "There is no silicon channel, gate metal or fixed charge, and the layer was put at the interface by hand. The potentials have no explicit long-range electrostatics. PET-MAD's energies favour large dipoles more than r²SCAN's do, so it probably exaggerates differences between layers. The slab's free faces can set its gap. The melt's height is fixed by an assumed volume for each oxide, which the added thickness mostly repeats.", "note": "This is one small glass. Its step scatters from glass to glass by 0.6 to 1.2 V, depending on the layer, so only the mean of many is a prediction. A state's shares are as the DFT code divides it among the atoms, and another division would give other shares.", "zero_of_the_shifts": "The blank only adds HfO₂ to HfO₂, which should shift nothing, yet its vacuum step lies 0.26 ± 0.05 V from that of the stack with no layer, for an unknown cause. So the zero of these shifts is unsure by about that much, and those from the blank were mostly more negative than the measured ones. This layer's mean shift is negative from the blank and positive from the stack with no layer, so the calculation doesn't show which way it moves a threshold.", "threshold_shift_of_all_cells_V": {"mean": -0.256, "standard_error": 0.078, "cells": 124, "mean_from_the_stack_with_no_layer": 0.012}, "r2SCAN": {"vacuum_step_hafnia_less_silica_eV": -1.676, "slab_gap_eV": 4.007, "highest_filled_state_shares": {"Si": 0.02, "O": 0.91, "Hf": 0.0, "Sc": 0.0, "Lu": 0.06}, "lowest_empty_state_shares": {"Si": 0.0, "O": 0.39, "Hf": 0.61, "Sc": 0.0, "Lu": 0.0}, "threshold_shift_V": -0.257, "largest_force_left_eV_per_angstrom": 0.108, "dopants": {"Lu": {"effective_coordination_number": 5.32, "oxygen_bond_angstrom": 2.208, "share_of_its_oxygens_on_Si": 0.32, "share_of_its_oxygens_on_Hf": 0.79}, "Sc": {"effective_coordination_number": 4.78, "oxygen_bond_angstrom": 2.054, "share_of_its_oxygens_on_Si": 0.4, "share_of_its_oxygens_on_Hf": 0.8}}, "Si_O_Si_bridges": 41, "oxygens_on_one_Si": 14, "O_O_bonds": 0}, "structure_from_the_learned_potentials": {"cell_angstrom": [10.5, 10.5, 29.0], "elements": "Si O O O O Si Si O O O Si O Si O O Si Si O Si Si O O O O O O O Si O O Si O O O O O O O Si O Si Si O O Si O Si O O O O Si O O O O Si O O O Si O O Si O O Si O O Si Si Si O Hf Hf O O O O O O O O Hf O Hf O O O O O Hf O Hf O Hf O O O O O Hf Hf O O Hf Hf O O O O O Hf Hf O O O O Hf Hf O O O O Hf Hf O O O O Hf Hf O O Hf Hf O Hf Hf O O O Hf O Sc O O O Lu O Lu O Lu Lu O Sc O O O Lu O O O Lu", "tags": "00000101101101110010101010110010110000110110010101101101111000011010010022122212111111222121212112212111221211122211112212211211122222211221221111111111111111111111", "positions_angstrom": [[2.89, 8.423, 5.938], [7.888, 6.806, 6.286], [8.286, 2.009, 7.264], [9.665, 8.575, 5.79], [4.387, 8.602, 5.362], [9.961, 0.145, 12.434], [6.776, 9.222, 8.819], [4.132, 3.519, 9.881], [2.748, 2.877, 13.349], [8.072, 8.752, 7.955], [4.855, 6.315, 12.792], [2.223, 4.526, 11.287], [1.938, 3.24, 7.005], [7.089, 10.374, 9.861], [3.427, 5.661, 13.291], [9.196, 5.169, 10.101], [1.843, 8.073, 8.479], [3.144, 2.26, 6.525], [9.722, 7.737, 11.938], [1.388, 6.0, 6.48], [5.906, 1.941, 10.691], [4.971, 0.527, 5.772], [4.397, 7.54, 11.768], [1.742, 9.541, 5.58], [9.774, 6.585, 10.724], [8.966, 5.626, 8.474], [7.687, 5.414, 13.979], [2.315, 4.354, 12.944], [0.643, 9.047, 7.938], [0.4, 2.81, 6.7], [0.052, 2.16, 10.17], [2.182, 4.626, 6.242], [5.792, 8.101, 9.663], [6.692, 9.383, 14.803], [7.006, 9.18, 5.527], [5.868, 2.868, 6.217], [1.496, 6.551, 8.011], [10.315, 5.756, 6.182], [4.331, 8.42, 10.378], [10.044, 3.736, 9.995], [8.16, 8.385, 6.361], [5.957, 0.35, 10.945], [6.379, 0.005, 12.433], [10.125, 0.452, 6.31], [8.85, 5.644, 6.851], [1.65, 2.128, 10.57], [0.329, 9.528, 6.4], [2.739, 8.178, 9.891], [4.987, 1.571, 8.276], [9.822, 1.417, 11.406], [5.772, 5.129, 12.237], [9.874, 1.693, 7.282], [9.857, 9.323, 11.46], [4.523, 10.022, 10.76], [2.157, 7.042, 5.502], [7.128, 3.003, 13.342], [7.247, 4.51, 12.665], [8.927, 3.835, 16.111], [9.107, 8.365, 15.755], [5.635, 9.435, 7.692], [4.702, 1.822, 6.684], [6.578, 3.609, 8.578], [3.113, 8.473, 7.555], [3.74, 4.444, 16.609], [8.779, 0.242, 13.569], [1.97, 3.516, 8.59], [2.524, 3.441, 10.115], [10.328, 1.296, 8.766], [8.047, 4.34, 6.386], [5.425, 2.719, 9.36], [7.188, 3.207, 7.108], [5.518, 9.542, 6.079], [3.531, 2.12, 21.81], [0.03, 0.65, 23.203], [8.811, 7.466, 17.701], [7.027, 2.12, 21.815], [5.276, 4.607, 23.58], [5.282, 7.049, 23.631], [7.102, 8.626, 17.977], [5.283, 9.857, 23.576], [1.429, 1.066, 16.075], [5.495, 7.214, 13.989], [8.793, 9.084, 19.946], [5.399, 2.057, 18.528], [10.363, 5.921, 17.666], [0.125, 9.951, 19.426], [0.028, 4.648, 21.623], [0.025, 7.371, 21.818], [0.036, 9.899, 21.619], [0.223, 3.233, 17.848], [1.783, 9.854, 23.574], [6.96, 1.096, 14.156], [3.528, 4.649, 21.624], [3.485, 10.0, 19.404], [0.029, 2.123, 21.817], [1.753, 7.301, 17.841], [8.157, 1.317, 15.859], [3.529, 7.369, 21.82], [8.777, 4.608, 23.578], [5.486, 5.933, 19.301], [7.033, 7.367, 21.812], [0.13, 4.65, 19.386], [7.596, 7.616, 14.571], [1.491, 6.832, 15.923], [1.783, 1.796, 23.626], [3.532, 0.65, 23.201], [7.087, 4.762, 19.535], [8.775, 7.052, 23.638], [8.314, 7.687, 12.744], [8.84, 3.486, 19.806], [8.425, 6.178, 19.258], [3.535, 9.894, 21.619], [7.029, 5.901, 23.207], [8.777, 3.238, 22.105], [5.2, 0.641, 19.907], [3.826, 3.407, 17.938], [3.816, 0.921, 17.83], [1.766, 3.498, 19.919], [7.028, 0.652, 23.206], [8.778, 8.487, 22.103], [5.365, 3.402, 20.026], [1.776, 4.604, 23.579], [8.783, 9.86, 23.571], [9.846, 0.642, 17.917], [8.735, 2.358, 17.578], [1.778, 8.485, 22.102], [1.724, 6.039, 19.402], [1.738, 0.739, 19.253], [3.408, 8.549, 17.909], [5.277, 1.801, 23.633], [5.278, 3.24, 22.105], [5.282, 8.486, 22.104], [1.773, 7.046, 23.632], [7.03, 9.897, 21.622], [0.024, 5.9, 23.208], [6.917, 9.898, 19.527], [1.79, 8.784, 19.967], [1.78, 3.238, 22.103], [3.526, 5.899, 23.21], [2.294, 3.833, 16.171], [8.777, 1.8, 23.632], [7.03, 4.645, 21.624], [1.988, 2.056, 17.702], [3.106, 9.23, 14.09], [5.023, 9.37, 13.696], [5.062, 4.321, 15.743], [1.077, 4.948, 13.787], [7.223, 1.105, 18.471], [0.386, 4.787, 15.833], [0.113, 8.537, 17.966], [2.08, 7.338, 14.008], [3.604, 5.906, 17.37], [2.642, 0.961, 14.26], [9.886, 10.464, 15.55], [0.449, 7.537, 12.916], [7.099, 4.583, 15.792], [4.942, 0.841, 14.431], [8.078, 4.706, 11.25], [5.234, 8.665, 19.863], [5.289, 7.455, 17.927], [0.705, 0.21, 13.499], [6.899, 3.575, 17.818], [7.294, 6.488, 16.475], [3.544, 4.895, 19.543]]}, "structure_after_r2SCAN": {"cell_angstrom": [10.5, 10.5, 29.0], "elements": "Si O O O O Si Si O O O Si O Si O O Si Si O Si Si O O O O O O O Si O O Si O O O O O O O Si O Si Si O O Si O Si O O O O Si O O O O Si O O O Si O O Si O O Si O O Si Si Si O Hf Hf O O O O O O O O Hf O Hf O O O O O Hf O Hf O Hf O O O O O Hf Hf O O Hf Hf O O O O O Hf Hf O O O O Hf Hf O O O O Hf Hf O O O O Hf Hf O O Hf Hf O Hf Hf O O O Hf O Sc O O O Lu O Lu O Lu Lu O Sc O O O Lu O O O Lu", "tags": "00000101101101110010101010110010110000110110010101101101111000011010010022122212111111222121212112212111221211122211112212211211122222211221221111111111111111111111", "positions_angstrom": [[2.89, 8.423, 5.938], [7.888, 6.806, 6.286], [8.286, 2.009, 7.264], [9.665, 8.575, 5.79], [4.387, 8.602, 5.362], [10.042, 0.159, 12.282], [6.776, 9.222, 8.819], [4.162, 3.546, 9.837], [2.91, 2.964, 13.066], [8.072, 8.752, 7.955], [4.929, 6.358, 12.742], [2.283, 4.668, 11.109], [1.938, 3.24, 7.005], [7.095, 10.428, 9.79], [3.488, 5.706, 13.19], [9.272, 5.191, 10.045], [1.843, 8.073, 8.479], [3.144, 2.26, 6.525], [9.672, 7.816, 11.785], [1.388, 6.0, 6.48], [5.909, 1.97, 10.691], [4.971, 0.527, 5.772], [4.378, 7.58, 11.746], [1.742, 9.541, 5.58], [9.854, 6.607, 10.655], [8.966, 5.626, 8.474], [7.858, 5.572, 13.705], [2.408, 4.432, 12.742], [0.643, 9.047, 7.938], [0.4, 2.81, 6.7], [0.095, 2.202, 10.131], [2.182, 4.626, 6.242], [5.805, 8.118, 9.675], [6.774, 9.433, 14.714], [7.006, 9.18, 5.527], [5.868, 2.868, 6.217], [1.496, 6.551, 8.011], [10.315, 5.756, 6.182], [4.333, 8.456, 10.354], [10.125, 3.774, 9.945], [8.16, 8.385, 6.361], [5.971, 0.376, 10.882], [6.449, 0.0, 12.338], [10.125, 0.452, 6.31], [8.85, 5.644, 6.851], [1.688, 2.162, 10.565], [0.329, 9.528, 6.4], [2.732, 8.202, 9.893], [4.987, 1.571, 8.276], [9.827, 1.479, 11.348], [5.832, 5.2, 12.119], [9.874, 1.693, 7.282], [10.004, 9.362, 11.268], [4.529, 10.063, 10.707], [2.157, 7.042, 5.502], [7.236, 3.113, 13.254], [7.317, 4.584, 12.508], [9.123, 3.951, 15.757], [9.26, 8.43, 15.476], [5.635, 9.435, 7.692], [4.702, 1.822, 6.684], [6.578, 3.609, 8.578], [3.113, 8.473, 7.555], [3.947, 4.572, 16.14], [8.859, 0.155, 13.406], [1.97, 3.516, 8.59], [2.565, 3.462, 10.076], [10.328, 1.296, 8.766], [8.047, 4.34, 6.386], [5.438, 2.724, 9.345], [7.188, 3.207, 7.108], [5.518, 9.542, 6.079], [3.797, 2.159, 21.301], [0.296, 0.689, 22.694], [9.077, 7.649, 17.417], [7.292, 2.159, 21.305], [5.542, 4.646, 23.07], [5.547, 7.088, 23.121], [7.331, 8.769, 17.512], [5.548, 9.896, 23.067], [1.601, 1.226, 15.821], [5.579, 7.27, 13.918], [9.074, 9.022, 19.374], [5.636, 2.142, 18.061], [10.616, 6.144, 17.251], [0.412, 10.053, 18.966], [0.293, 4.687, 21.113], [0.291, 7.41, 21.308], [0.302, 9.938, 21.109], [0.443, 3.429, 17.411], [2.049, 9.893, 23.064], [7.1, 1.142, 14.001], [3.794, 4.688, 21.115], [3.752, 10.076, 18.902], [0.294, 2.162, 21.307], [2.023, 7.435, 17.383], [8.364, 1.397, 15.585], [3.795, 7.408, 21.311], [9.042, 4.646, 23.069], [5.77, 6.047, 18.823], [7.299, 7.406, 21.302], [0.339, 4.83, 18.918], [7.744, 7.728, 14.331], [1.752, 6.959, 15.485], [2.049, 1.835, 23.117], [3.797, 0.689, 22.692], [7.329, 4.858, 19.057], [9.041, 7.091, 23.128], [8.177, 7.867, 12.397], [9.068, 3.513, 19.321], [8.814, 6.16, 18.908], [3.801, 9.933, 21.11], [7.295, 5.94, 22.698], [9.043, 3.276, 21.596], [5.443, 0.713, 19.433], [4.086, 3.528, 17.461], [4.029, 1.046, 17.401], [2.033, 3.557, 19.388], [7.294, 0.691, 22.696], [9.044, 8.526, 21.593], [5.614, 3.487, 19.544], [2.042, 4.643, 23.069], [9.049, 9.899, 23.061], [10.069, 0.8, 17.609], [8.974, 2.507, 17.24], [2.044, 8.524, 21.593], [1.981, 6.125, 18.936], [2.01, 0.821, 18.873], [3.685, 8.674, 17.389], [5.542, 1.84, 23.123], [5.544, 3.279, 21.596], [5.548, 8.524, 21.594], [2.038, 7.085, 23.123], [7.295, 9.936, 21.112], [0.29, 5.939, 22.699], [7.151, 9.993, 19.051], [2.056, 8.821, 19.451], [2.045, 3.277, 21.593], [3.792, 5.938, 22.7], [2.485, 3.994, 15.751], [9.043, 1.839, 23.123], [7.296, 4.684, 21.114], [2.229, 2.255, 17.427], [3.172, 9.377, 13.812], [5.122, 9.445, 13.616], [5.259, 4.453, 15.265], [1.085, 4.986, 13.436], [7.468, 1.227, 18.09], [0.549, 4.922, 15.468], [0.42, 8.764, 17.408], [2.128, 7.522, 13.566], [3.844, 6.027, 16.92], [2.775, 1.07, 14.029], [10.11, 10.516, 15.34], [0.212, 7.61, 12.968], [7.284, 4.656, 15.452], [5.08, 0.924, 14.31], [8.102, 4.72, 11.092], [5.487, 8.739, 19.378], [5.565, 7.54, 17.379], [0.802, 0.272, 13.32], [7.096, 3.66, 17.371], [7.471, 6.558, 16.221], [3.819, 5.012, 19.052]]}, "run_times": ["melt and quench of 2 cells with the learned potential PET-MAD, 64 runs (164 atoms): 2,024 to 5,140 s each on 4 vCPUs (AMD EPYC, Intel Xeon).", "r²SCAN relaxation, 128 runs (164 atoms): 130 to 1,020 s each on 16 vCPUs (AMD EPYC, Intel Xeon).", "HSE06 single point, 4 runs (164 atoms): 425 to 596 s each on 16 vCPUs (AMD EPYC)."]}